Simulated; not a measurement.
{"formula": "Mn3FeIr4", "space_group": "Pmmm", "property": "magnetocrystalline anisotropy and orbital moments", "method": {"name": "r²SCAN with spin–orbit coupling, in the projected form, by second variation, summed by tetrahedra", "program": "dft", "known_error": "On 20 ferromagnetic metals in our tests, given their measured structures and orders, it had the measured easy direction for 16 and the anisotropy constant within a factor of two for 10, but another order can reverse its sign. r²SCAN has no unique form for spins that can tilt. On 60 random magnets with small cells, in the DFT code but with smearing, older PAW data and coarser k-meshes, the spin–orbit part in its multicollinear form, which we trust less, differed from the projected form's by a median of 21%, and had the other sign for 6. In the projected form, second variation came within 10% of self-consistent runs for 56 of the 58 of those that had both."}, "notes": ["With so heavy an element, second variation can be a third off a self-consistent result.", "The anisotropy is for 0 K, and includes the dipolar energy. We haven't tested the orbital moments against measurements.", "The remaining notes are on the crystal's structure and ground state.", "r²SCAN puts the magnetic metals Cr, Fe and Co too low in energy beside many of their compounds, so one that has been made can seem unstable, most of all where that element is among its competing phases.", "r²SCAN can give a metal moments that are too large, or that the real one lacks, and can choose the wrong order.", "r²SCAN's large moments on Mn made several metals' volumes over 5% too large in our tests."], "values": {"anisotropy_constant_MJ_per_m3": 1.2, "anisotropy_energy_meV_per_magnetic_atom": 0.2, "easy_axis": "b", "hard_axis": "a", "direction_is_clear_of_the_k_point_error": true, "orbital_moments_μB": {"spins along b": {"Mn1": 0.066, "Mn2": 0.068, "Fe": 0.094, "Ir1": 0.051, "Ir2": 0.086, "Ir3": 0.031}, "spins along c": {"Mn1": 0.068, "Mn2": 0.068, "Fe": 0.092, "Ir1": -0.001, "Ir2": 0.062, "Ir3": 0.067}}}, "structure": {"cell": {"a": 3.571, "b": 3.89, "c": 7.781}, "sites": [["Mn", "1a", 0, 0, 0], ["Mn", "2r", 0, 0.5, 0.2502], ["Fe", "1c", 0, 0, 0.5], ["Ir", "1f", 0.5, 0.5, 0], ["Ir", "1h", 0.5, 0.5, 0.5], ["Ir", "2s", 0.5, 0, 0.2525]], "relaxed_in": "r²SCAN", "starting_structure": "a calculated one from the Alexandria database"}, "ground_state": {"method": "r²SCAN", "program": "dft", "energy_above_hull_meV_per_atom": 30, "magnetic_order": "ferrimagnetic"}, "notes_on_the_results": {"notes": ["In the calculated order, spins are opposed in all of the Fe–Mn2 pairs at 2.75 Å and in all of the Mn1–Mn2 pairs at 2.75 Å. An element's sites are numbered as they come in the structure. The real crystal's pattern can be another.", "Spin–orbit coupling is added to the collinear state by second variation. In r²SCAN the spin moments within atomic spheres are Mn1 3.48, Mn2 −3.44, Fe 3.16, Ir1 0.11, Ir2 0.28, Ir3 0.18 μB. The magnetic atoms are taken to be those of Mn1, Mn2 and Fe.", "The easiest direction is b. Spins along c cost 0.202 meV per magnetic atom more, and along a, the hardest, 2.539. The barrier between the first two is K = 1.20 MJ/m³, to within about 0.15 from the k-points and how they are summed.", "In meV per magnetic atom, the energy along c less that along b is made of +0.150 from spin–orbit coupling in second variation with smearing, +0.051 from removing the smearing and +0.000 from the dipolar fields between the atoms (without a sample's shape). Half the change in each element's spin–orbit energy is Mn +0.020, Fe −0.036, Ir +0.120. That splits what two elements cause together equally between them, and would add up to the first part if second order were exact.", "Orbital moments are means over a site's atoms, projected on orthogonalised (Löwdin) atomic orbitals, in second variation, and positive where parallel to the atom's spin.", "The dipolar part is summed over the spin density of the run without spin–orbit coupling. It leaves out each atom's field on itself, taking an atom to be all the points that lie nearest to it.", "In its projected form, r²SCAN sees the spin density only along the direction that is being tested, so a tilt of the spins away from that direction has no exchange field.", "The finest k-mesh has 13,230 points. The directions' energies are summed on it by tetrahedra, which have no smearing but converge more slowly with the k-mesh. The density, the spin and orbital moments and the elements' shares have a Gaussian smearing of 0.1 eV. The PAW data and the cutoff, of 627 eV, are the defaults of the DFT code."]}, "run_times": {"this_property": ["r²SCAN single point (8 atoms, 490 k-points, spin-polarised): 20 s on 8 vCPUs (Intel Xeon).", "NumPy and SciPy, dipolar sum over the spin density: 3 s on 8 vCPUs (Intel Xeon).", "r²SCAN single point with force-theorem magnetic anisotropy, continued from the converged state, 2 runs (8 atoms, 490 k-points, spin-polarised): 3.4 min (3,920-point k-mesh for the non-self-consistent bands) and 6.6 min (13,230-point k-mesh for the non-self-consistent bands) on 8 vCPUs (Intel Xeon).", "Together these used 83 vCPU-minutes."]}}